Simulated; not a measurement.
{"material": "amorphous Ge₂₁S₆₅Te₁₄", "nominal_atomic_percent": {"Ge": 21.0, "S": 65.0, "Te": 14.0}, "how_its_cells_were_made": "A learned potential (a NEP) cooled 6 melts of about 100 atoms (starting temperature 1200 K) at 0.7 K/ps, under 0.3 GPa, and another, PET-MAD, annealed them. VASP, in r²SCAN+rVV10 without spin, then relaxed each glass's atoms and volume at 0 K. The melts were cooled under a load, which was chosen to bring six trial glasses near their measured densities. So fast a quench leaves more disorder than a real glass has, and the composition may really crystallise or unmix.", "cell": "Number 4 of 6. One cell's values scatter about the glass's.", "atoms_in_the_cell": {"Ge": 21, "S": 65, "Te": 14}, "structure": {"method": "A learned potential's quench, last relaxed in r²SCAN+rVV10 by our DFT code.", "cubic_cell_side_angstrom": 14.311, "positions_angstrom": {"Ge": [[8.62, 9.71, 5.58], [6.3, 5.86, 11.32], [7.09, 10.01, 2.35], [3.79, 0.43, 5.74], [8.15, 10.93, 8.74], [4.87, 1.14, 9.03], [7.95, 12.51, 12.02], [4.32, 4.39, 8.33], [13.68, 11.35, 9.52], [14.1, 3.24, 12.91], [7.1, 9.27, 11.51], [3.29, 0.27, 14.27], [8.5, 4.15, 13.39], [5.66, 0.81, 11.79], [12.94, 3.8, 6.73], [10.01, 11.27, 2.87], [3.68, 12.71, 2.68], [1.04, 1.47, 6.01], [1.69, 9.75, 10.26], [11.59, 4.39, 12.0], [9.47, 6.9, 11.72]], "S": [[2.06, 9.98, 5.73], [10.14, 9.33, 1.67], [3.23, 7.35, 3.09], [7.17, 8.74, 4.15], [1.52, 13.22, 2.61], [4.69, 13.02, 0.73], [8.12, 12.91, 9.81], [1.98, 6.02, 3.93], [2.96, 5.68, 7.12], [10.36, 10.62, 8.7], [0.91, 0.32, 11.91], [7.46, 11.32, 6.65], [8.94, 7.85, 6.77], [2.61, 9.27, 12.24], [9.81, 11.96, 13.18], [12.22, 12.5, 10.7], [3.29, 10.4, 7.37], [8.17, 5.99, 10.14], [8.34, 9.26, 0.68], [10.83, 13.73, 13.37], [1.77, 4.08, 13.28], [3.76, 4.02, 1.96], [1.49, 11.93, 9.92], [3.18, 2.57, 9.03], [12.44, 4.22, 14.07], [6.53, 2.09, 10.17], [7.93, 5.23, 4.98], [5.93, 7.7, 12.55], [6.68, 9.37, 9.34], [3.89, 10.51, 3.16], [9.76, 3.12, 11.84], [4.49, 5.85, 10.06], [8.26, 3.05, 1.05], [6.34, 4.26, 12.86], [6.35, 11.06, 12.56], [13.31, 11.57, 7.3], [10.57, 10.55, 4.91], [9.26, 6.17, 13.84], [13.6, 8.39, 2.48], [7.32, 0.06, 13.05], [13.63, 5.91, 7.14], [14.23, 10.27, 2.26], [2.92, 2.46, 5.34], [4.94, 13.96, 4.02], [4.35, 1.91, 13.23], [13.33, 3.64, 10.83], [8.65, 5.67, 3.15], [6.19, 3.92, 7.31], [4.43, 13.8, 10.48], [9.32, 9.09, 11.8], [10.96, 3.91, 7.72], [13.75, 1.42, 4.42], [13.25, 3.42, 4.5], [5.01, 9.86, 1.55], [3.14, 8.91, 8.72], [7.91, 12.04, 2.77], [11.53, 6.43, 11.13], [9.58, 4.0, 2.32], [5.53, 0.26, 7.11], [13.8, 9.22, 10.22], [0.04, 2.42, 7.75], [1.9, 13.79, 6.5], [11.52, 12.88, 2.53], [2.0, 13.28, 12.99], [13.76, 1.04, 13.19]], "Te": [[2.11, 6.68, 12.51], [1.12, 5.83, 8.71], [14.14, 9.48, 6.47], [0.82, 10.15, 14.22], [10.88, 8.36, 8.07], [5.53, 4.54, 4.85], [1.48, 4.8, 1.79], [0.15, 7.47, 0.17], [1.84, 1.22, 1.9], [11.16, 14.23, 7.11], [9.47, 2.04, 7.23], [12.63, 0.19, 9.42], [5.15, 5.99, 2.21], [10.33, 0.24, 1.28]]}}, "density": {"method": "The volume that VASP's r²SCAN+rVV10 gave after the learned potential's quench.", "known_error": "It was about 4% under the measured density in 32 chalcogenide glasses and films.", "g_per_cm3": 3.06}, "thermal_conductivity": {"method": "Calculated by the harmonic theory of Allen and Feldman, in r²SCAN+rVV10 without spin, by our plane-wave PAW DFT code. That relaxed the cell's atoms again at its volume, to 0.003 eV/Å, and found its force constants by perturbation theory, at 300 eV and Γ. They were interpolated to 4×4×4 wavevectors, with the long-ranged forces of the Born charges. A mode's diffusivity sums its couplings to the others by the heat flux, and we gave that sum's delta function a Gaussian's standard deviation of 0.55 meV, which is four spacings of the lower half of the modes. The modes have Bose–Einstein statistics, and the structure is frozen at every temperature. Anharmonicity, the long free paths of sound waves, any electrons' heat and a film's interfaces are left out.", "known_error": "It usually reads low, and it failed its check on changes. For about 35 chalcogenide glasses and films at room temperature, it gave a median of about 0.75 of the measured value, and 0.6 to 1.15 for eight in ten. Most bulk selenides read about 0.7, as did Ge₂Sb₂Te₅, the best-measured film, while one laboratory's films and two Te-rich glasses mostly read high. It followed the changes among bulk Ge–Ga–Se glasses, but among like tellurides it did worse than assuming none. Other temperatures are unchecked, and many such glasses soften or crystallise below 600 K.", "at_300_k_w_per_m_k": 0.146, "along_x_y_and_z_at_300_k_w_per_m_k": [0.116, 0.145, 0.177], "by_temperature_w_per_m_k": {"100 K": 0.122, "150 K": 0.134, "200 K": 0.14, "250 K": 0.144, "300 K": 0.146, "400 K": 0.149, "500 K": 0.15, "600 K": 0.151}}, "dielectric_response": {"method": "Perturbation theory in r²SCAN+rVV10 by our DFT code, on one shifted k-point, with the ions' part from the harmonic modes at Γ. One soft mode can dominate that part in a cell.", "known_error": "These weren't checked against measurements, and defect levels in a quenched cell's gap can inflate them. In 99 chalcogenide cells the electronic constant was a median 6% above that of a method in VASP, and the static one 9%. In this cell, the program warned that the k-points may be too few for this response.", "electronic_dielectric_constant": 5.49, "static_dielectric_constant": 7.82, "mean_born_charges_e": {"Ge": 2.54, "S": -1.0, "Te": 0.84}}, "run_times": ["r²SCAN+rVV10 relaxation, perturbation theory with a field and Allen–Feldman sums in our DFT code (100 atoms): 677 s on 16 vCPUs (AMD EPYC)."]}